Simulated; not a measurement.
{"formula": "NaWSbO6", "space_group": "Imma", "property": "Mössbauer parameters", "of": {"nucleus": "121Sb"}, "method": {"name": "r²SCAN", "program": "dft", "known_error": "In our tests its isomer shifts missed 16 measured ones by 0.5 mm/s on average, and its quadrupole couplings missed 83 measured ones of various elements, three of them Sb's, by 10% in the median."}, "notes": ["The parameters are for atoms at rest. Velocities are for the γ ray of 37.13 keV. The coupling is eQVzz, for the ground level's tabulated quadrupole moment Q of −543 mb (Stone, IAEA, INDC(NDS)-0833, 2021).", "The isomer shift is against InSb, from the density at the nucleus by a straight line that is fitted to the measured shifts of 16 sites. In our tests that line put InSb itself at +0.47 mm/s, and not at zero. How well it ranks similar crystals hasn't been tested.", "Spin–orbit coupling is left out, which can move the gradients at and beside W and Sb. In our tests it moved some heavy elements' by next to nothing, and Bi's in Bi₂Se₃ by over half.", "The remaining notes are on the crystal's structure and ground state.", "In a wide-gap oxide of Ti, V, Nb, Ta, Mo or W, the gap in r²SCAN is typically 0 to 15% below the measured edge of absorption, by our tests.", "With spin–orbit coupling a gap in r²SCAN is usually too narrow, so it needn't be nearer the real one than the gap without."], "structure": {"cell": {"a": 7.185, "b": 7.312, "c": 10.272}, "sites": [["Na", "4a", 0, 0, 0], ["W", "4b", 0, 0, 0.5], ["Sb", "4c", 0.25, 0.25, 0.25], ["O", "4e", 0, 0.25, 0.1707], ["O", "4e", 0, 0.25, 0.5542], ["O", "16j", 0.1899, 0.0581, 0.3779]], "relaxed_in": "r²SCAN", "starting_structure": "a calculated one from the Materials Project"}, "values": {"sites": {"Sb": {"isomer_shift_mm_per_s": 8.74, "quadrupole_coupling_mm_per_s": -1.14, "Vzz_1e21_V_per_m2": 2.6, "asymmetry": 0.26, "Vzz_axis": "along b"}}}, "ground_state": {"method": "r²SCAN", "program": "dft", "energy_above_hull_meV_per_atom": 22, "magnetic_order": "none"}, "notes_on_the_results": {"notes": ["By Löwdin's projections, Sb's valence shell holds 0.95 s and 1.74 p electrons, of which the p orbital along the axis of Vzz holds 0.57 electrons, and the two across it 0.58 each on average. These counts move charge from anions to cations, so they compare only between sites with like neighbours, and to about 0.03 electron. In our tests an imbalance of under 0.2 electron followed the gradient poorly. In a few test crystals an s electron was worth about −19 mm/s of shift, and a p electron +1."]}, "run_times": {"this_property": ["r²SCAN single point with electric field gradients (18 atoms, 144 k-points): 26 s on 4 vCPUs (Intel Xeon).", "r²SCAN single point (18 atoms, 144 k-points): 33 s on 4 vCPUs (Intel Xeon).", "Together these used 3.9 vCPU-minutes."]}}